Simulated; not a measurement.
{"conductor": "TiSi2 (C54)", "space_group": "Fddd (70)", "shape": "a free-standing (111) film with both faces ending in Si that, as cut, lies 0.28 Å above the next layer, of Si", "atoms_in_the_bare_cut's_repeat": "Ti6Si14", "cover_on_the_upper_face": "H", "nominal_thickness_nm_at_r²SCAN's_lattice": 1.24, "series": ["The (111) films of TiSi2 (C54) with both faces ending in Si that, as cut, lies 0.28 Å above the next layer, of Si, with H on the upper face", "Covers on the 1.24 nm (111) film of TiSi2 (C54) with both faces ending in Si that, as cut, lies 0.28 Å above the next layer, of Si"], "about": "The ballistic conductance counts the channels that are open along the current, with the atoms at rest. It's the most that this perfect periodic structure could pass, with ideal contacts, and isn't a resistivity: a real line conducts far less once it's longer than a mean free path, and roughness can scatter its surface's states most.", "method": "Plane-wave PAW DFT in VASP, in r²SCAN, PBEsol and RPBE, at 450 eV, with the datasets H, Si and Ti_pv, about 13 Å of vacuum and no dipole correction. The structure is r²SCAN's, and in PBEsol and RPBE it's scaled evenly to that method's own bulk volume, without being relaxed again. The self-consistent run, which gives the work function, has a Gaussian smearing of 0.06 eV, and k-points that span 60 Å or more. In its fixed potential we took the bands and their slopes at 202 k-points in r²SCAN. Our own script then continued each level linearly across its cell of that mesh, found the chemical potential at 300 K, and averaged the number of open channels over the electrons' energies. The bulk's values are calculated likewise, along the same direction. The nominal thickness is that of a layer that holds the conductor's atoms at the bulk's mean volume for an atom. The adsorption energy is over the bare film and half of a molecule of H2, at 0 K and with no zero-point energy, so a negative one binds. 1 fΩ m² is 10⁻¹⁵ Ω m², and one quantum is 77.5 µS.", "structure_found_by": "It's a flat cut through the crystal. It keeps r²SCAN's bulk lattice along its plane, in the shortest repeat. PBEsol relaxed all its atoms, both as cut and from a shaken start with no symmetry. The shaken one ended no lower, to within 7 meV, so r²SCAN then relaxed the other. Longer repeats and other packings weren't searched, so it needn't be the lowest form, and a real film might reconstruct or break up. One H atom in each repeat was then set on the upper face at 6 places in turn, and the whole film was shaken and relaxed in PBEsol. Those ended up to 0.08 eV apart, and r²SCAN relaxed the lowest, in any symmetry that it nearly had and that cost it no energy. It did the same for the next that was over 0.02 eV higher, and this is the lower of the two. Other coverages, other orders and starts beneath the face weren't tried. The cover has one atom in each repeat of the bare film, or 4.4 per nm². It's perfectly ordered, so it changes the bands but scatters nothing. Its atoms lie 4.8 Å apart, in rows that are 4.7 Å apart and run at 0° to [1-10] and 76° to [10-1]. r²SCAN's relaxation has 0.1 eV of smearing, and k-points that span 40 Å or more. With those it also tried a start with parallel moments and one with mixed signs. No moment of 0.1 μB stayed that lowers the cell by 3 meV, so the final runs start with no spin.", "tests": "Our sums gave free electrons' exact conductance within 1% in one, two and three dimensions, but they can miscount at a node or a small gap, usually upwards, unless the mesh there is very fine. Several metals' bulk conductances are within about 1% of those that a second code, our DFT code, gave by another method, and CoSi's and CuAl2's within 3%. A finer mesh moved most tested bulks' by at most about 1%. In seven films, of Cu, Ru, Mo, NiAl, MoP, CoSi and NbAs, a cutoff of 600 eV, 5 Å more vacuum, denser k-points or a finer mesh for the bands moved r²SCAN's conductance by at most 1.1%, its excess energy by 0.4% and its work function by 0.03 eV (0.7%). ", "lab_check": "The conductance hasn't been checked against measurements. The work functions missed our check, on 24 clean faces of ten elements, in films of 1.5 nm or more, against Derry, Kern and Worth's recommended values (as arXiv:1902.07811 quotes them). On average r²SCAN's were 0.28 eV (5.9%) off, PBEsol's 0.20 eV (4.2%) and RPBE's 0.41 eV (8.7%), mostly too low, where our mark was 5%. Their changes between faces were 38 to 43% off, against a mark of 35%, though about 89% had the right sign.", "doubts": ["Some of these results are doubtful; see the notes after them."], "results": {"r²SCAN": {"ballistic_conductance_along": {"[1-10]": {"in_quanta_of_2e2_over_h_per_nm_of_width": 5.08, "per_area_of_the_cross_section_per_fOhm_m2": 0.317, "the_bulk's_per_fOhm_m2": 0.622, "over_the_bulk's": 0.51, "over_the_bare_film's": 0.689, "quanta_with_the_chemical_potential_shifted_by_eV": {"-0.2": 6.54, "-0.1": 5.95, "+0.1": 5.05, "+0.2": 4.76}, "conductivity_over_the_bulk's_if_all_states_had_one_lifetime": 0.234}, "[10-1]": {"in_quanta_of_2e2_over_h_per_nm_of_width": 5.51, "per_area_of_the_cross_section_per_fOhm_m2": 0.344, "the_bulk's_per_fOhm_m2": 0.583, "over_the_bulk's": 0.591, "over_the_bare_film's": 0.898, "quanta_with_the_chemical_potential_shifted_by_eV": {"-0.2": 6.61, "-0.1": 5.89, "+0.1": 5.31, "+0.2": 5.47}, "conductivity_over_the_bulk's_if_all_states_had_one_lifetime": 0.315}}, "density_of_states_at_the_chemical_potential_per_eV_and_atom_of_the_conductor": 0.369, "the_bulk's_density_of_states": 0.356, "mean_of_the_two_faces'_work_functions_eV": 4.8, "adsorption_energy_eV_per_atom": -0.34}, "PBEsol": {"lengths_scaled_by": 0.9958, "ballistic_conductance_along": {"[1-10]": {"in_quanta_of_2e2_over_h_per_nm_of_width": 5.12, "per_area_of_the_cross_section_per_fOhm_m2": 0.321, "the_bulk's_per_fOhm_m2": 0.624, "over_the_bulk's": 0.514, "over_the_bare_film's": 0.704, "quanta_with_the_chemical_potential_shifted_by_eV": {"-0.2": 6.57, "-0.1": 6.06, "+0.1": 5.1, "+0.2": 4.73}, "conductivity_over_the_bulk's_if_all_states_had_one_lifetime": 0.231}, "[10-1]": {"in_quanta_of_2e2_over_h_per_nm_of_width": 5.52, "per_area_of_the_cross_section_per_fOhm_m2": 0.346, "the_bulk's_per_fOhm_m2": 0.586, "over_the_bulk's": 0.592, "over_the_bare_film's": 0.895, "quanta_with_the_chemical_potential_shifted_by_eV": {"-0.2": 6.6, "-0.1": 5.93, "+0.1": 5.26, "+0.2": 5.27}, "conductivity_over_the_bulk's_if_all_states_had_one_lifetime": 0.311}}, "density_of_states_at_the_chemical_potential_per_eV_and_atom_of_the_conductor": 0.404, "the_bulk's_density_of_states": 0.38, "mean_of_the_two_faces'_work_functions_eV": 4.77, "adsorption_energy_eV_per_atom": -0.36}, "RPBE": {"lengths_scaled_by": 1.0101, "ballistic_conductance_along": {"[1-10]": {"in_quanta_of_2e2_over_h_per_nm_of_width": 5.11, "per_area_of_the_cross_section_per_fOhm_m2": 0.316, "the_bulk's_per_fOhm_m2": 0.613, "over_the_bulk's": 0.515, "over_the_bare_film's": 0.7, "quanta_with_the_chemical_potential_shifted_by_eV": {"-0.2": 6.58, "-0.1": 6.05, "+0.1": 5.02, "+0.2": 4.58}, "conductivity_over_the_bulk's_if_all_states_had_one_lifetime": 0.235}, "[10-1]": {"in_quanta_of_2e2_over_h_per_nm_of_width": 5.49, "per_area_of_the_cross_section_per_fOhm_m2": 0.339, "the_bulk's_per_fOhm_m2": 0.576, "over_the_bulk's": 0.59, "over_the_bare_film's": 0.897, "quanta_with_the_chemical_potential_shifted_by_eV": {"-0.2": 6.73, "-0.1": 5.95, "+0.1": 5.31, "+0.2": 5.35}, "conductivity_over_the_bulk's_if_all_states_had_one_lifetime": 0.308}}, "density_of_states_at_the_chemical_potential_per_eV_and_atom_of_the_conductor": 0.417, "the_bulk's_density_of_states": 0.397, "mean_of_the_two_faces'_work_functions_eV": 4.66, "adsorption_energy_eV_per_atom": -0.16}}, "agreement_on_the_conductance_per_area": {"[1-10]": {"range_across_methods_as_percent_of_their_mean": 2, "it_is": "below the bulk's in every method"}, "[10-1]": {"range_across_methods_as_percent_of_their_mean": 2, "it_is": "below the bulk's in every method"}}, "inside_the_film": {"about": "In r²SCAN. The shares of the conductance along [1-10] weigh each state by its projections on the atoms' spheres, which favour d orbitals.", "layers": 20, "spacings_of_the_top_layers_in_the_bulk_and_here_A": [[0.279, 0.369], [0.93, 1.078], [0.326, 0.071]], "the_cover": {"atoms_per_nm2": 4.4, "height_over_the_conductor's_highest_atom_A": 0.32, "bonds_within_1.25_times_its_shortest_A": {"Si": [1.53]}, "percent_of_the_conductance": 0.2}, "percent_of_the_conductance_by_layer_from_the_top": [["Si", 1.7], ["Si", 1.4], ["Si", 1.9], ["Ti", 11.3], ["Ti", 11.6], ["Si", 1.0], ["Si", 1.2], ["Si", 1.3], ["Si", 1.2], ["Ti", 11.5], ["Ti", 12.5], ["Si", 1.3], ["Si", 1.6], ["Si", 1.2], ["Si", 1.4], ["Ti", 15.2], ["Ti", 14.7], ["Si", 2.4], ["Si", 3.1], ["Si", 2.4]]}, "structure_in_r²SCAN": {"repeat_A": [[4.7607, 0.0, 0.0], [1.2005, 4.7372, 0.0]], "currents'_directions": {"[1-10]": [1.0, 0.0, 0.0], "[10-1]": [0.246, 0.969, 0.0]}, "atoms_A": [["Si", 3.09, 3.559, 7.433], ["Si", 3.573, 1.272, 7.765], ["Si", 5.91, 3.374, 8.792], ["Ti", 5.952, 0.841, 8.944], ["Ti", 3.606, 2.785, 9.96], ["Si", 4.791, 5.015, 10.193], ["Si", 6.012, 2.171, 11.162], ["Si", 7.118, 4.42, 11.43], ["Si", 3.534, 1.59, 12.383], ["Ti", 4.761, 3.792, 12.698], ["Ti", 5.95, 0.988, 13.627], ["Si", 7.179, 3.19, 13.941], ["Si", 4.802, 5.107, 14.885], ["Si", 4.699, 2.612, 15.146], ["Si", 7.122, 4.479, 16.158], ["Ti", 7.088, 1.972, 16.358], ["Ti", 4.774, 3.914, 17.395], ["Si", 4.76, 1.415, 17.466], ["Si", 7.303, 3.292, 18.544], ["Si", 2.886, 1.056, 18.913], ["H", 0.067, -0.958, 19.23]]}, "notes_on_the_results": {"doubts": ["Of the bare film. An atom moved by 0.7 Å from the ideal cut, so this has partly rebuilt itself, and may no longer have the named faces or the crystal's packing."]}, "run_times": ["r²SCAN relaxation of a bulk crystal, in VASP, 4 runs (2 to 6 atoms): 14 to 345 s each on 16 vCPUs (AMD EPYC, Intel Xeon).", "r²SCAN bands of a bulk crystal, in VASP (6 atoms): 865 s on 32 vCPUs (AMD EPYC).", "PBEsol relaxation of a bulk crystal, in VASP, 4 runs (2 to 6 atoms): 5 to 232 s each on 16 vCPUs (AMD EPYC, Intel Xeon).", "PBEsol bands of a bulk crystal, in VASP (6 atoms): 338 s on 32 vCPUs (Intel Xeon).", "RPBE relaxation of a bulk crystal, in VASP, 4 runs (2 to 6 atoms): 10 to 154 s each on 16 vCPUs (AMD EPYC, Intel Xeon).", "RPBE bands of a bulk crystal, in VASP (6 atoms): 447 s on 32 vCPUs (AMD EPYC).", "PBEsol relaxation of a film, in VASP, 2 runs (20 atoms): 1,814 to 2,645 s each on 16 vCPUs (AMD EPYC, Intel Xeon).", "r²SCAN relaxation of a film, in VASP (20 atoms): 5,435 s on 16 vCPUs (AMD EPYC).", "r²SCAN single point of a film, in VASP, 3 runs (20 atoms): 2,053 to 4,209 s each on 16 vCPUs (AMD EPYC, Intel Xeon).", "r²SCAN bands of a film, in VASP (20 atoms): 7,223 s on 16 vCPUs (Intel Xeon).", "r²SCAN single point of a bulk crystal, in VASP, 2 runs (2 to 6 atoms): 27 to 905 s each on 16 vCPUs (AMD EPYC).", "PBEsol bands of a film, in VASP (20 atoms): 2,662 s on 16 vCPUs (Intel Xeon).", "PBEsol single point of a bulk crystal, in VASP, 2 runs (2 to 6 atoms): 9 to 405 s each on 16 vCPUs (AMD EPYC, Intel Xeon).", "RPBE bands of a film, in VASP, 2 runs (20 to 21 atoms): 1,321 to 1,486 s each on 32 vCPUs (AMD EPYC, Intel Xeon).", "RPBE single point of a bulk crystal, in VASP, 2 runs (2 to 6 atoms): 9 to 542 s each on 16 vCPUs (AMD EPYC, Intel Xeon).", "PBEsol relaxation of a film, in VASP, 8 runs (21 atoms): 167 to 1,948 s each on 32 vCPUs (AMD EPYC, Intel Xeon).", "PBEsol relaxation of a film, in VASP, which ended unfinished (21 atoms): 1,951 s on 32 vCPUs (AMD EPYC).", "r²SCAN relaxation of a film, in VASP, 2 runs (21 atoms): 1,992 to 2,531 s each on 32 vCPUs (AMD EPYC, Intel Xeon).", "r²SCAN single point of a film, in VASP, 4 runs (21 atoms): 1,345 to 1,955 s each on 32 vCPUs (AMD EPYC, Intel Xeon).", "r²SCAN bands of a film, in VASP (21 atoms): 2,836 s on 32 vCPUs (AMD EPYC).", "r²SCAN relaxation of a molecule, in VASP, 2 runs (2 atoms): 26 to 31 s each on 16 vCPUs (AMD EPYC).", "r²SCAN single point of a molecule, in VASP (2 atoms): 12 s on 16 vCPUs (AMD EPYC).", "PBEsol bands of a film, in VASP (21 atoms): 1,498 s on 32 vCPUs (AMD EPYC).", "PBEsol single point of a film, in VASP (20 atoms): 674 s on 16 vCPUs (Intel Xeon).", "PBEsol relaxation of a molecule, in VASP, 2 runs (2 atoms): 6 to 11 s each on 16 vCPUs (AMD EPYC, Intel Xeon).", "PBEsol single point of a molecule, in VASP (2 atoms): 7 s on 16 vCPUs (AMD EPYC).", "RPBE single point of a film, in VASP (20 atoms): 400 s on 32 vCPUs (Intel Xeon).", "RPBE relaxation of a molecule, in VASP, 2 runs (2 atoms): 6 to 25 s each on 16 vCPUs (AMD EPYC).", "RPBE single point of a molecule, in VASP (2 atoms): 8 s on 16 vCPUs (AMD EPYC)."]}